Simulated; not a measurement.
{"formula": "Y7ScO12", "space_group": "C2/c", "property": "core-level shift in X-ray photoemission", "of": {"line": "Sc 2p", "reference": "scandium, in space group 194"}, "method": {"name": "r²SCAN without spin–orbit coupling, with a core electron taken out of one atom in a supercell of 40 atoms, and the valence electrons relaxed (ΔSCF). Our own script subtracts the reference crystal's result", "program": "VASP 6.6.1, with our DFT code and pydefect 0.10.1 for a charged supercell's images", "known_error": "In our tests on 16 lines of oxides with a gap, 11 shifts were 0.4 to 1.5 eV above the measured ones, by 1.1 on average, and the others, which were Ti's and those of the narrow-gap Bi₂O₂Se, were up to 0.8 below them."}, "notes": ["The hole leaves the supercell charged. The screening part includes a correction of +0.65 eV for its periodic images, with the electrons' permittivity of 3.8 that our DFT code gives in r²SCAN.", "Counted from the valence band's top, as the known error's measurements of such crystals are too, a shift tells as much of that top as of the atom's charge. Counted from the Fermi level, as most spectra are, the line would lie higher by up to that top's real distance from the conduction band. The top is r²SCAN's, whose error differs between kinds of state, so a small shift between two crystals with unlike tops may be the functional's.", "A positive shift is a higher binding energy than the reference's. The initial-state part is from the level's depth in the ground state, and the screening part is positive where the hole is screened less well than in the reference. Satellites, vibrations and surfaces are left out.", "The level's depth is from the crystal's own cell, and the screening part from two runs of the supercell with the same settings, with the hole and without. There the hole's atom is a species of its own, and the others may have softer PAW files.", "The reference was calculated at its measured structure.", "The remaining notes are on the crystal's structure and ground state.", "The gap in r²SCAN is typically 20 to 30% too narrow, by our tests."], "structure": {"cell": {"a": 14.833, "b": 10.518, "c": 10.51, "beta": 134.84}, "sites": [["Y", "4a", 0, 0, 0], ["Y", "4e", 0, 0.2203, 0.25], ["Y", "4e", 0, 0.7117, 0.25], ["Y", "8f", 0.216, 0.2514, 0.7176], ["Y", "8f", 0.2461, 0.4981, 0.5302], ["Sc", "4b", 0, 0.5, 0], ["O", "8f", 0.0903, 0.3738, 0.4571], ["O", "8f", 0.1003, 0.1314, 0.7436], ["O", "8f", 0.1262, 0.364, 0.0338], ["O", "8f", 0.1314, 0.1403, 0.2296], ["O", "8f", 0.1356, 0.41, 0.7628], ["O", "8f", 0.1408, 0.1008, 0.5104]], "relaxed_in": "r²SCAN", "starting_structure": "an ordered model of a disordered alloy, made by putting other elements into a structure from the Materials Project or the Crystallography Open Database and relaxing it with the learned potential PET-OMat"}, "values": {"binding_energy_from_the_valence_band_top_eV": 398.71, "binding_energy_shift_eV": 0.41, "initial_state_part_eV": -2.26, "screening_part_eV": 2.67, "counted_from": "the valence band's top", "reference_counted_from": "the Fermi level"}, "ground_state": {"method": "r²SCAN", "program": "our DFT code", "energy_above_hull_meV_per_atom": 14, "magnetic_order": "none"}, "run_times": {"this_property": ["Our DFT code, r²SCAN DFPT permittivity and Born charges with their ground state (40 atoms, 24 k-points, further k-points of its own for the field's response): 37 s on 16 vCPUs (AMD EPYC).", "pydefect, image-charge correction: 2 s on 4 vCPUs (AMD EPYC).", "Its runs, timed or not, include those on its reference."]}}